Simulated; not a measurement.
{"formula": "SrCoHf2N4", "space_group": "Cmcm", "property": "magnetic ground state among collinear orders", "method": {"name": "r²SCAN", "program": "dft", "known_error": "On insulators without a U in our tests, it told rightly whether a magnet has a net moment or is an antiferromagnet in 124 of 135, missed measured ordered moments by 0.4 μB on average, and gave an order to 9 of 22 that really have none. Its competing phases and elements may have used any of our builds. Put on one zero, their energies agreed within 0.13 meV per atom in nine of ten, but about one magnetic run in fifty ended in another state."}, "notes": ["The moments are spins alone, and a site's is that within a sphere whose radius is about 0.4 of its atom's shortest bond.", "A label such as N3 counts that element's sites, in the structure's order.", "The values with spin–orbit coupling rest on a further run, with no atom moved and the spins started along c. All the others leave it out."], "caution": "Some of these results are doubtful; see the notes after them.", "structure": {"cell": {"a": 3.269, "b": 11.086, "c": 11.231}, "sites": [["Sr", "4c", 0, 0.1021, 0.25], ["Co", "4c", 0, 0.8352, 0.25], ["Hf", "8f", 0, 0.3658, 0.0509], ["N", "4a", 0, 0, 0], ["N", "4c", 0, 0.4261, 0.25], ["N", "8f", 0, 0.2591, 0.6053]], "relaxed_in": "r²SCAN", "starting_structure": "a calculated one from the Alexandria database"}, "values": {"magnetic_order": "antiferromagnetic", "kind_of_order_is_decided_in_this_method": true, "net_moment_μB_per_formula_unit": 0.0, "site_moments_μB": {"Co": [1.85, -1.85], "N3": [0.08, -0.08]}, "with_spin_orbit": {"sizes_of_spin_moments_μB": {"Co": 1.85}}, "without_it_on_the_same_k_points": {"sizes_of_spin_moments_μB": {"Co": 1.85}}, "list_of_orders": [{"order": "the ground state's order (spins opposed in all of the Co–Co pairs at 3.29 Å and all at 6.75 Å)", "energy_meV_per_magnetic_atom": -144}, {"order": "spins opposed in all of the Co–Co pairs at 3.29 Å and none at 6.75 Å", "energy_meV_per_magnetic_atom": -142}, {"order": "spins opposed in all of the Co–Co pairs at 3.29 Å and half at 6.75 Å", "energy_meV_per_magnetic_atom": -139}, {"order": "spins opposed in half of the Co–Co pairs at 3.29 Å and none at 6.75 Å", "energy_meV_per_magnetic_atom": -93}, {"order": "parallel spins", "energy_meV_per_magnetic_atom": 0}]}, "ground_state": {"method": "r²SCAN", "program": "dft", "energy_above_hull_meV_per_atom": 0}, "notes_on_the_results": {"notes": ["By their coarse meshes of k-points, the list's energies can be several meV off.", "Spins are opposed in all of the Co–Co pairs at 3.27 Å. The spins form (110) layers 1.0 to 2.1 Å apart, two up and two down.", "This is the lowest state found from 13 collinear starts. The list's distances and energies, per Co, are from rougher runs with fewer k-points, on the structure relaxed from parallel spins. With the two compared states relaxed and with the full k-points, this state lies 159 meV per Co below parallel spins. The list leaves out further states, from −91 up. In the list, the state at 0 is a metal.", "In its magnetic order, a distortion strains the crystal by up to 0.2% and shifts atoms by up to 0.02 Å, which is averaged out in the structure that is given. Before that averaging, Co has 4 N (1 at 1.90, 2 at 1.93 and 1 at 1.94 Å).", "Without a U, the gap in r²SCAN of a compound with moments on an open d shell can be several times too narrow."]}}